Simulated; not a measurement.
{"property": "binding energies and charge levels of a defect pair", "host": "wurtzite ZnO", "formula": "ZnO", "space_group": "P6_3mc", "defect": "In on a site of Zn next to N on a site of O", "symbol": "In_Zn–N_O", "method": "The defects' values and the gaps are calculated by DFT, and not measured. The main ones are the hybrid HSE06's, with PBE0's and r²SCAN's beside them where those were obtained. The program is the DFT code, a plane-wave PAW code, at 420 eV, with one mean-value k-point in each supercell. In every functional the cell is held at r²SCAN's lattice, and the host's sites and the distances between them are r²SCAN's. At each charge r²SCAN relaxed many starts in the small cell (sites, bonds made or broken, spins and random moves), and the best of those in the main cell. HSE06 then relaxed the best few at the charges that might be stable, with further starts where a carrier might settle on one atom. PBE0, whose gap is wider, relaxed HSE06's lowest states again. Charged cells have Kumagai and Oba's correction (Phys. Rev. B 89, 195205), by our own code, with the static permittivity. Band edges are the perfect crystal's in the same functional, a hybrid's from a coarse mesh plus r²SCAN's change to a fine one, and they aren't shifted to the measured gap. As a check of the size, r²SCAN's lowest structures were relaxed again in the large cell. There is no spin–orbit coupling, dispersion term or vibrational energy. Each run's spin is collinear and fixed. Open shells with no net spin were tried only on dangling bonds in a covalent crystal, or where some moments had turned over by themselves. Holes on separate anions were mostly tried only with parallel spins, so their net spin is undecided.", "known_error": "Against 60 measured levels of pairs, most of them in Si and none a deep one in an oxide, this method's HSE06 missed by 0.09 eV on average and by at most 0.42, so close levels or spins may be in the wrong order, and 14 of the 60 came out metastable or at or beyond a band's edge. Against 18 measured binding energies HSE06 missed by 0.21 eV on average and by at most 0.74, nearly always binding too strongly. Other functionals' values weren't checked against measurements. Levels in wide-gap oxides and nitrides are probably less sure, since they move with the share of exact exchange. The large cell moved about 95% of r²SCAN's levels and bindings by 0.09 eV or less, though it tends to move a layered host's further. Searching 61 defects again, with three times the random moves, found a lower state in HSE06 for 5 of them, by 0.2 to 0.5 eV, and at 7 of 183 stable charges.", "definitions": "The two parts are nearest neighbours of their kinds of site, and an interstitial lies beside its partner or on an atom beside it. A binding energy is the separate parts' energy less the pair's, so it's positive where they attract. At a fixed charge the parts share it in the cheapest way that their counted states allow, which may leave a hole (h⁺) or an electron (e⁻) to the crystal. At a given Fermi level each has its own stable charge, and electrons come and go at that level. A neutral defect is the lowest of its neutral state and its charged ones with their carriers given to the crystal, at the band's edge or self-trapped. Each charge has the lowest sites, shape and spin that were found for it, so a level may join states on unlike sites. Levels are thermodynamic. Stable charges, structures and unlabelled values are HSE06's. A level at or just beyond an edge is of a localised state, and may lie inside the real gap, above all where HSE06's is too narrow. Another functional's values are for the same charges, from its own valence band, and may lie outside its own gap. They're left out where no such state was obtained in it, or its lowest isn't counted. A state isn't counted if a carrier has over 30% of its weight spread on the far half of the atoms, so shallow, hydrogen-like levels are missing, and such a donor or acceptor shows as charged across the gap. Nor is one in which the host breaks down at an extreme charge, by joining its anions with more holes than the parts bring or by further atoms leaving their sites, though most that have a milder charge's shape do count, as do most pairs with v_O at +2. Such states weren't searched in full. A state's energy is its cell's less the perfect cell's, with its electrons exchanged at the valence band's top and no reservoir for its atoms. Its nearest atoms are in Å from its middle. An atom's moment is the spin in its share of the cell, which can be a neighbour's dangling bond's. A small v is a vacancy.", "notes_with_values_in_HSE06_unless_they_name_another_method": ["Some of these results are doubtful; see the notes after them."], "band_gap_eV": {"HSE06": 2.53, "PBE0": 3.21, "r2SCAN": 1.24}, "binding_energies": {"at_fixed_charge": [{"reaction": "In_Zn(+1) + N_O(0) → In_Zn–N_O(+1)", "binding_eV": {"HSE06": 0.1, "PBE0": 0.1, "r2SCAN": 0.15, "r2SCAN_in_the_large_cell": 0.16}}, {"reaction": "In_Zn(+1) + N_O(-1) → In_Zn–N_O(0)", "binding_eV": {"HSE06": 0.91, "PBE0": 0.91, "r2SCAN": 0.83, "r2SCAN_in_the_large_cell": 0.82}}], "by_fermi_level_in_HSE06": [{"fermi_level": "the valence band's top", "reaction": "In_Zn(+1) + N_O(+3) + 3 e⁻ → In_Zn–N_O(+1)", "binding_eV": {"HSE06": -1.37}}, {"fermi_level": "mid-gap", "reaction": "In_Zn(+1) + N_O(0) + e⁻ → In_Zn–N_O(0)", "binding_eV": {"HSE06": 0.79}}, {"fermi_level": "the conduction band's bottom", "reaction": "In_Zn(+1) + N_O(-1) → In_Zn–N_O(0)", "binding_eV": {"HSE06": 0.91}}], "between_neutral_defects_in_HSE06": {"binding_eV": {"HSE06": 2.05}, "with_their_carriers_in_the_crystal": ["In_Zn(+1)"]}, "further_apart_in_r2SCAN": {"charge": 0, "about": "Some pairings beyond nearest neighbours, on the nearest pair's kinds of site, each relaxed once at its spin, with no search. A negative energy means that it's bound more strongly.", "pairings": [{"sites_apart_Å": 3.23, "energy_above_the_nearest_pair_eV": {"r2SCAN": 0.16}}, {"sites_apart_Å": 3.79, "energy_above_the_nearest_pair_eV": {"r2SCAN": 0.38}}, {"sites_apart_Å": 3.79, "energy_above_the_nearest_pair_eV": {"r2SCAN": 0.4}}, {"sites_apart_Å": 4.57, "energy_above_the_nearest_pair_eV": {"r2SCAN": 0.45}}, {"sites_apart_Å": 4.57, "energy_above_the_nearest_pair_eV": {"r2SCAN": 0.46}}]}}, "stable_charges_in_HSE06": [1, 0], "charge_transition_levels": [{"transition": "(+1/0)", "above_valence_band_eV": {"HSE06": 0.58, "PBE0": 0.95, "r2SCAN": -0.03, "r2SCAN_in_the_large_cell": -0.02}, "below_conduction_band_in_HSE06_eV": 1.95}], "parts_alone": {"In_Zn": {"stable_charges_in_HSE06": [1], "charge_transition_levels": []}, "N_O": {"stable_charges_in_HSE06": [3, 0, -1], "charge_transition_levels": [{"transition": "(+3/0)", "above_valence_band_eV": {"HSE06": 0.49, "PBE0": 0.86, "r2SCAN": -0.55, "r2SCAN_in_the_large_cell": -0.56}, "below_conduction_band_in_HSE06_eV": 2.04}, {"transition": "(0/-1)", "above_valence_band_eV": {"HSE06": 1.39, "PBE0": 1.76, "r2SCAN": 0.65, "r2SCAN_in_the_large_cell": 0.64}, "below_conduction_band_in_HSE06_eV": 1.14}], "levels_of_metastable_charges_between": [{"transition": "(+3/+2)", "above_valence_band_eV": {"HSE06": 0.79, "PBE0": 1.16}, "below_conduction_band_in_HSE06_eV": 1.74}, {"transition": "(+2/+1)", "above_valence_band_eV": {"HSE06": 0.33, "PBE0": 0.7}, "below_conduction_band_in_HSE06_eV": 2.2}, {"transition": "(+1/0)", "above_valence_band_eV": {"HSE06": 0.35, "PBE0": 0.72, "r2SCAN": -0.1, "r2SCAN_in_the_large_cell": -0.1}, "below_conduction_band_in_HSE06_eV": 2.18}]}}, "states": [{"method": "HSE06", "charge": 6, "stable_for_fermi_levels_eV": null, "net_spin_μB": 0, "structure": "One In lies 0.68 Å from a 4-fold site of Zn, with 4 O at 2.00 to 2.28 Å. One N lies between the sites, with 2 O at 1.24 Å. A 4-fold site of O is empty, 2.66 Å from the In and 1.70 Å from the N. Those two atoms are 2.96 Å apart. Of the host's other atoms, these have drawn apart: Zn–O from 1.97 to 3.17 Å, Zn–O from 1.97 to 3.12 Å, O–Zn from 1.98 to 2.67 Å and O–Zn from 1.98 to 2.68 Å.", "energy_eV": {"HSE06": -2096.888}, "of_which_Kumagai_Oba_correction_eV": 6.433}, {"method": "HSE06", "charge": 5, "stable_for_fermi_levels_eV": null, "net_spin_μB": 1, "structure": "One In lies 0.57 Å from a 4-fold site of Zn, with 4 O at 2.01 to 2.41 Å and 1 N at 2.59 Å. One N lies between the sites, with 2 O at 1.35 Å. A 4-fold site of O is empty, 2.55 Å from the In and 1.63 Å from the N. Those two atoms are 2.59 Å apart. Of the host's other atoms, these have drawn apart: Zn–O from 1.97 to 3.17 Å and Zn–O from 1.97 to 3.14 Å. Its largest moments, in μB, are 0.63 on N, 0.15 on O and 0.15 on O.", "energy_eV": {"HSE06": -2097.809}, "of_which_Kumagai_Oba_correction_eV": 4.6}, {"method": "HSE06", "charge": 4, "stable_for_fermi_levels_eV": null, "net_spin_μB": 2, "structure": "One O lies between the sites, with 1 N at 1.24 Å and 2 Zn at 2.05 to 2.46 Å. One In lies 0.72 Å from a 4-fold site of Zn, with 4 O at 2.00 to 2.19 Å. One N lies on a 4-fold site of O, with 1 O at 1.24 Å and 3 Zn at 2.23 to 2.27 Å. A 4-fold site of O is empty, 1.90 Å from the O, 2.70 Å from the In and 3.13 Å from the N. Of the host's other atoms, these have drawn together: O–Zn from 3.23 to 2.06 Å. Of the host's other atoms, these have drawn apart: Zn–O from 1.98 to 3.04 Å. Its largest moments, in μB, are 1.10 on N and 0.63 on O.", "energy_eV": {"HSE06": -2098.443}, "of_which_Kumagai_Oba_correction_eV": 2.878}, {"method": "HSE06", "charge": 3, "stable_for_fermi_levels_eV": null, "net_spin_μB": 1, "structure": "One O lies between the sites, with 1 N at 1.37 Å and 3 Zn at 2.11 to 2.24 Å. One In lies on a 4-fold site of Zn, with 3 O at 2.02 to 2.05 Å and 1 N at 2.17 Å. One N lies 0.97 Å from a 4-fold site of O, with 1 O at 1.37 Å, 2 Zn at 2.07 to 2.13 Å and 1 In at 2.17 Å. A 4-fold site of O is empty, 1.05 Å from the O, 3.84 Å from the In and 2.38 Å from the N. Its largest moments, in μB, are 0.59 on N and 0.28 on O.", "energy_eV": {"HSE06": -2098.288}, "of_which_Kumagai_Oba_correction_eV": 1.782}, {"method": "HSE06", "charge": 2, "stable_for_fermi_levels_eV": null, "net_spin_μB": 2, "structure": "One N lies on a 4-fold site of O, with 3 Zn at 2.10 to 2.21 Å and 1 In at 2.13 Å. One In lies on a 4-fold site of Zn, with 3 O at 2.03 to 2.05 Å and 1 N at 2.13 Å. Those two atoms are 2.13 Å apart. Its largest moments, in μB, are 1.32 on N.", "energy_eV": {"HSE06": -2098.178}, "of_which_Kumagai_Oba_correction_eV": 0.891}, {"method": "HSE06", "charge": 1, "stable_for_fermi_levels_eV": [0.0, 0.58], "net_spin_μB": 1, "structure": "One N lies on a 4-fold site of O, with 3 Zn at 1.98 to 2.12 Å and 1 In at 2.07 Å. One In lies on a 4-fold site of Zn, with 3 O at 2.05 to 2.07 Å and 1 N at 2.07 Å. Those two atoms are 2.07 Å apart. Its largest moments, in μB, are 0.70 on N.", "energy_eV": {"HSE06": -2098.551}, "of_which_Kumagai_Oba_correction_eV": 0.27, "nearest_atoms": ["N 0.00 -0.99 -0.29", "In 0.00 0.99 0.29", "Zn 1.68 -1.87 0.29", "Zn -1.69 -1.87 0.27", "O 1.69 1.98 -0.32", "O -1.69 1.98 -0.32", "O 0.00 1.01 2.36", "Zn -0.02 -0.95 -2.41"]}, {"method": "HSE06", "charge": 0, "stable_for_fermi_levels_eV": [0.58, 2.53], "net_spin_μB": 0, "structure": "One N lies on a 4-fold site of O, with 3 Zn at 1.93 Å and 1 In at 2.03 Å. One In lies on a 4-fold site of Zn, with 1 N at 2.03 Å and 3 O at 2.08 Å. Those two atoms are 2.03 Å apart.", "energy_eV": {"HSE06": -2097.97}, "of_which_Kumagai_Oba_correction_eV": 0, "nearest_atoms": ["N 0.00 0.00 1.01", "In 0.00 0.00 -1.01", "Zn 0.00 -1.85 1.57", "Zn 1.60 0.93 1.57", "Zn -1.60 0.93 1.58", "O 1.68 0.97 -1.76", "O -1.68 0.97 -1.76", "O 0.00 -1.94 -1.76"]}], "search": {"charges_tried": [-2, -1, 0, 1, 2, 3, 4, 5, 6], "r2SCAN_relaxations_in_the_small_cell": 407, "r2SCAN_relaxations_in_the_main_cell": 49, "HSE06_relaxations": 23}, "host_crystal": {"lattice": "relaxed in r²SCAN", "primitive_cell_Å": ["3.2351 0.0000 0.0000", "-1.6176 2.8017 0.0000", "0.0000 0.0000 5.2112"], "atoms_Å": ["Zn 0.0000 1.8678 5.2096", "Zn 1.6176 0.9339 2.6040", "O 0.0000 1.8678 1.9767", "O 1.6176 0.9339 4.5823"], "static_permittivity_in_r2SCAN_xx_yy_zz": [8.8, 8.8, 9.7], "supercells": {"small": {"atoms": 72, "nearest_image_Å": 10}, "main": {"atoms": 140, "nearest_image_Å": 12.4, "matrix": [[2, 4, -1], [1, -3, -1], [-4, -3, -1]], "k_point": [0.23, -0.23, 0.25]}, "large": {"atoms": 280, "nearest_image_Å": 16}}}, "notes_on_the_results": {"notes_with_values_in_HSE06_unless_they_name_another_method": ["N_O(+3) has more of the host's atoms off their sites than at -1, so its further carriers may be held by the rearranged host as much as by the defect."]}, "run_times": ["search of many r²SCAN relaxations, four at a time, in the small cell, 12 runs (72 atoms): 327 to 1,723 s each on 16 vCPUs (AMD EPYC).", "r²SCAN relaxation, in the main cell, 55 runs: 40 to 470 s each on 8 vCPUs (AMD EPYC, Intel Xeon).", "HSE06 band edges, in the primitive cell (4 atoms): 8 s on 32 vCPUs (AMD EPYC).", "r²SCAN band edges, in the primitive cell, 2 runs (4 atoms): 5 to 10 s each on 32 vCPUs (AMD EPYC).", "HSE06 relaxation, in the main cell, 24 runs: 5 to 38 s each on one H100.", "r²SCAN relaxation, in the large cell: 57 s on 32 vCPUs (AMD EPYC).", "r²SCAN relaxation, in the large cell, 3 runs: 5 to 14 s each on one H100.", "PBE0 relaxation, in the main cell, 4 runs: 5 to 11 s each on one H100.", "PBE0 band edges, in the primitive cell (4 atoms): 7 s on 32 vCPUs (AMD EPYC)."]}